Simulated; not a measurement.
{"formula": "Li2CdSiO4", "space_group": "Pmn2_1", "property": "piezoelectric response", "method": {"name": "r²SCAN, from the Berry phases and stresses of strained cells, the Born charges and the vibrations at Γ, at 0 K", "program": "dft", "known_error": "In our tests of r²SCAN on three crystals like wurtzite, d₃₃ was 2 to 20% from the measured one, and a soft crystal's coefficients, or those whose electrons' and atoms' parts largely cancel, can be much further off."}, "notes": ["The coefficients are the independent ones of one domain, in Voigt's notation, with x along a and y in the plane of a and b. e is for a held strain, and d for a free crystal. Both change sign in the inverted crystal.", "The remaining notes are on the crystal's structure and ground state.", "The gap in r²SCAN is typically 20 to 30% too narrow, by our tests."], "structure": {"cell": {"a": 6.505, "b": 5.323, "c": 5.043}, "sites": [["Li", "4b", 0.2495, 0.1703, 0], ["Cd", "2a", 0, 0.3226, 0.4962], ["Si", "2a", 0, 0.6871, 0.0071], ["O", "2a", 0, 0.3854, 0.9329], ["O", "2a", 0, 0.7112, 0.3305], ["O", "4b", 0.2024, 0.8272, 0.8831]], "relaxed_in": "r²SCAN", "starting_structure": "a calculated one from the Materials Cloud three-dimensional crystals database, as copied in the data set Massive Atomic Diversity"}, "values": {"largest_longitudinal_e_C_per_m2": 0.94, "largest_longitudinal_d_pC_per_N": 9.4, "largest_shear_d_pC_per_N": 13.4, "size_of_hydrostatic_d_pC_per_N": 0.7, "largest_longitudinal_g_mV_m_per_N": 118, "largest_thickness_coupling_k2_percent": 7.8, "largest_shear_thickness_coupling_k2_percent": 12.6, "largest_clamped_film_e31f_C_per_m2": 1.07, "largest_harvesting_figure_GPa": 15.9, "e_C_per_m2": {"e15": -0.34, "e24": -0.4, "e31": -0.59, "e32": -0.45, "e33": 0.94}, "d_pC_per_N": {"d15": -6.9, "d24": -13.4, "d31": -5.3, "d32": -3.3, "d33": 9.4}, "elastic_constants_GPa": {"C11": 201, "C12": 81.3, "C13": 79.8, "C22": 112, "C23": 37.2, "C33": 159, "C44": 29.7, "C55": 49.2, "C66": 52.1}}, "ground_state": {"method": "r²SCAN", "program": "dft", "energy_above_hull_meV_per_atom": 0, "magnetic_order": "none"}, "notes_on_the_results": {"notes": ["The longitudinal e is largest in size along c, at +0.94 C/m². Of that, −0.36 comes from the electrons with the atoms held, and +1.30 from the atoms' shifts.", "A plate's most nearly longitudinal thickness vibration has a coupling k² of up to 7.8%, with the plate's normal along c. Along it, the static permittivity with the cell held is 7.4, and the stiffness against stretching is 159 GPa. A shear thickness vibration's k² is up to 12.6%, with the normal along (x, y, z) = (0.53, 0.00, 0.85). Its motion is along (x, y, z) = (0.82, 0.00, −0.57), with an e of 0.68 C/m² in size and a stiffness at zero field of 49.4 GPa. The static permittivity along that normal is 7.3.", "In a film that its substrate holds in the plane, the transverse coefficient e₃₁,f, which is the charge on its faces for a stretch in the plane, is up to 1.07 C/m² in size, with the film's normal along c. With that normal, e₃₁,f is −1.07 C/m² for a stretch along (x, y, z) = (1.00, 0.00, 0.00), against −0.67 for one across that. Of the −1.07, +0.37 comes from the electrons with the atoms held, and −1.44 from the atoms' shifts. The harvesting figure e₃₁,f²/ε is up to 15.9 GPa, with the normal along c, where the film's relative permittivity is 8.1.", "In size, the largest longitudinal d is 9.4 pC/N, along c. The largest voltage coefficient g of a plate with electrodes on its faces, which is d over the free crystal's permittivity, both along its normal, is 118 mV m/N, along c. The largest shear coefficient of any cut is 13.4 pC/N in size, with the field along b, and the shear in a plane that contains the field. The hydrostatic coefficient, which is the polarisation that an equal pressure on all sides gives, is 0.7 pC/N in size. For a field along the polar axis, in whichever sense gives the larger result, the least of the three principal strain coefficients is −5.3 pC/N."]}, "run_times": {"this_property": ["r²SCAN DFPT Γ-point phonons, permittivity and Born charges with their ground state (16 atoms, 72 k-points, further k-points of its own for the field's response): 25 s on 16 vCPUs (AMD EPYC).", "r²SCAN single point with Berry-phase polarisation, 7 runs (16 atoms, 100 k-points): 9 to 22 s each on 4 vCPUs, summing to 1.8 min.", "Together these used 14 vCPU-minutes."]}}